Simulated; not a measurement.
{"formula": "LaBi5O9", "space_group": "Cm", "property": "Bader charges", "method": {"name": "r²SCAN+rVV10, with Bader's analysis of the density", "program": "our DFT code", "known_error": "In our tests on over 100 crystals, our DFT code's and VASP's mean charges of an element differed by 0.01 e in the median, and by about 0.3 e at most, in perchlorates, where our DFT code's match a calculation with all the electrons."}, "notes": ["Sites are numbered by element in the order of the structure's list, and are given only where an element's atoms differ by 0.05 e or more.", "A Bader charge is not an oxidation state: in a salt it's usually smaller, and in an alloy it also counts how the atoms share the space.", "Our own script averages the atoms' charges, and gives any maximum of the density on a bond between two like atoms of a non-metal or metalloid to those atoms.", "The values leave out spin–orbit coupling.", "The remaining notes are on the crystal's structure and ground state.", "The gap in r²SCAN+rVV10 is typically 20 to 30% too narrow, by our tests."], "values": {"mean_charges_e": {"La": 2.18, "Bi": 1.86, "O": -1.28}, "charges_of_unlike_sites_e": {"Bi1": 1.83, "Bi2": 1.81, "Bi3": 2.01, "Bi4": 1.86, "Bi5": 1.81, "O1": -1.27, "O2": -1.32, "O3": -1.29, "O4": -1.28, "O5": -1.3, "O6": -1.29, "O7": -1.24, "O8": -1.26, "O9": -1.27}, "mean_basin_volumes_Å3": {"La": 18.1, "Bi": 20.0, "O": 14.2}}, "structure": {"cell": {"a": 18.381, "b": 3.945, "c": 6.868, "beta": 98.83}, "sites": [["La", "2a", 0, 0, 0], ["Bi", "2a", 0.1603, 0, 0.4191], ["Bi", "2a", 0.3268, 0, 0.0875], ["Bi", "2a", 0.494, 0, 0.5027], ["Bi", "2a", 0.6639, 0, 0.8799], ["Bi", "2a", 0.8231, 0, 0.6035], ["O", "2a", 0.0418, 0, 0.3732], ["O", "2a", 0.133, 0, 0.0575], ["O", "2a", 0.2248, 0, 0.7384], ["O", "2a", 0.3374, 0, 0.4284], ["O", "2a", 0.4417, 0, 0.1295], ["O", "2a", 0.5451, 0, 0.8274], ["O", "2a", 0.6304, 0, 0.541], ["O", "2a", 0.8439, 0, 0.9406], ["O", "2a", 0.9374, 0, 0.6509]], "relaxed_in": "r²SCAN+rVV10", "starting_structure": "a calculated one from the Alexandria database"}, "ground_state": {"method": "r²SCAN+rVV10", "program": "our DFT code", "energy_above_hull_meV_per_atom": 76, "magnetic_order": "none"}, "run_times": {"this_property": ["Our DFT code, r²SCAN+rVV10 single point with Bader charges (15 atoms, 160 k-points): 17 s on 16 vCPUs (AMD EPYC)."]}}